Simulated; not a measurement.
{"material": "amorphous SnO₂ on Si", "family": "amorphous insulators on silicon, germanium and other cubic channels", "design": {"channel": "Si", "host": "Sn", "guest": null, "share": 0.5, "nitrogen": 0}, "what": "one periodic stack of amorphous SnO₂ and Si(001), with two interfaces", "formula": "Sn40O96Si88", "method": "A stack is periodic, with two abrupt interfaces on Si(001), and has no native oxide, interlayer, hydrogen or fixed charge. The insulator has just enough extra anions to take the electrons of the faces' cut bonds. The insulator was melted and quenched between the faces by the learned potential PET-MAD, with every mass set to 25 u, under restraints that keep the channel whole, its back bonds free of anions, the anions apart and the film unpolarised. Then r²SCAN relaxed it for up to about eight steps at one k-point, with the channel's inner planes held, and lined up the two sides by the potentials at their atoms. The insulator's edges are medians over 6 cells of the glass alone, which PET-MAD quenched and r²SCAN relaxed. They are from PBE0 with 1/ε∞ of exact exchange, in one snapshot of PET-MAD's zero-point and 300 K vibrations. The channel's edges are HSE06's at r²SCAN's lattice, with the valence edge raised as spin–orbit coupling raises r²SCAN's. The code is our DFT code, but for the channel's lattice and spin–orbit shift and the glass's ε∞, which are VASP's.", "check_against_measurements": {"summary": "This method failed its check, against internal photoemission from one group on 12 channels and photoemission from seven groups on silicon. Between channels, a change in the insulator's conduction edge over the channel's valence edge was 0.68 eV off (root mean square), where 0.5 was allowed and predicting no change gives 0.70. A change of insulator was 0.69 eV off for electrons, against 0.64, and 0.87 for holes, against 0.92. Without silica, both were about twice as far off as predicting no change. Against internal photoemission, the conduction edges of insulators other than silica lay 0.5 eV too low on silicon, on average, and 0.5 eV too high on germanium. Barriers for holes were 0.7 eV too high on average, and Al₂O₃'s and HfO₂'s on silicon 0.9 to 2.3 eV too high. Nine of the alloy channels weren't compared, SiGe among them. The channel's gap, which the barrier for electrons subtracts, is unchecked, as are the density, the permittivity and the bonds.", "properties": {}}, "caveats": ["The potential feels no long-range field, and it sets where the ions near the interface end up, and so the interface's dipole. Melting eight pairs again in r²SCAN moved their mean barriers by up to 0.7 eV, and the standard errors leave that out.", "A stack has a gap if r²SCAN gives it over 0.3 eV at its one k-point. The others are averaged in, and the mean is unsound if they are the majority.", "By our own rule, a cell is partly crystallised if its cations' strongest Bragg peak is over half a perfect crystal's. Glassy ones have 0.15 to 0.4 of it, and some lie between.", "The hybrid's gaps of these glasses can miss those of real films by about 2 eV either way. Silica's is 9.9 eV against a measured 8.9 (Afanas'ev and Stesmans, 2000)."], "this_stack": {"electron_barrier_ev": null, "hole_barrier_ev": null, "r2scan_gap_at_one_k_point_ev": 0.109}, "mean_of_all_stacks": {"electron_barrier_ev": null, "hole_barrier_ev": null, "percent_with_a_gap": 20.0}, "partly_crystallised": false, "strongest_bragg_peak_of_the_cations": 0.286, "mean_atom_of_the_channel_faces": {"bonds_to_insulator_anions": 2.125, "bonds_to_insulator_cations": 0.0, "bonds_along_the_face": 0.0, "share_with_under_four_bonds": 0.0}, "largest_force_left_ev_angstrom": 0.068, "quench_ps": 14.1, "structure_from_learned_potential": {"lattice_angstrom": [[10.88, 0.0, 0.0], [0.0, 10.88, 0.0], [0.0, 0.0, 31.499]], "sites_fractional": [["Si", 0.9857, 0.988, 0.4371], ["Si", 0.2843, 0.2856, 0.4334], ["Si", 0.0097, 0.5025, 0.4279], ["Si", 0.2051, 0.7173, 0.4335], ["Si", 0.5115, 0.019, 0.4297], ["Si", 0.721, 0.2234, 0.4367], ["Si", 0.4959, 0.5045, 0.4346], ["Si", 0.7214, 0.7091, 0.428], ["Si", 0.1297, 0.3694, 0.3875], ["Si", 0.3701, 0.1281, 0.3884], ["Si", 0.1102, 0.8691, 0.3898], ["Si", 0.3666, 0.6268, 0.3909], ["Si", 0.6215, 0.3708, 0.391], ["Si", 0.8705, 0.1218, 0.392], ["Si", 0.6246, 0.873, 0.3899], ["Si", 0.8742, 0.6177, 0.3858], ["Si", 0.9972, 0.2454, 0.3472], ["Si", 0.2443, 0.9959, 0.3476], ["Si", 0.9957, 0.7471, 0.3442], ["Si", 0.2496, 0.5003, 0.3453], ["Si", 0.4992, 0.2491, 0.3456], ["Si", 0.7499, 0.9987, 0.3465], ["Si", 0.4951, 0.7502, 0.3469], ["Si", 0.7456, 0.4921, 0.3455], ["Si", 0.125, 0.125, 0.3022], ["Si", 0.375, 0.375, 0.3022], ["Si", 0.125, 0.625, 0.3022], ["Si", 0.375, 0.875, 0.3022], ["Si", 0.625, 0.125, 0.3022], ["Si", 0.875, 0.375, 0.3022], ["Si", 0.625, 0.625, 0.3022], ["Si", 0.875, 0.875, 0.3022], ["Si", 0.0, 0.0, 0.259], ["Si", 0.25, 0.25, 0.259], ["Si", 0.0, 0.5, 0.259], ["Si", 0.25, 0.75, 0.259], ["Si", 0.5, 0.0, 0.259], ["Si", 0.75, 0.25, 0.259], ["Si", 0.5, 0.5, 0.259], ["Si", 0.75, 0.75, 0.259], ["Si", 0.125, 0.375, 0.2159], ["Si", 0.375, 0.125, 0.2159], ["Si", 0.125, 0.875, 0.2159], ["Si", 0.375, 0.625, 0.2159], ["Si", 0.625, 0.375, 0.2159], ["Si", 0.875, 0.125, 0.2159], ["Si", 0.625, 0.875, 0.2159], ["Si", 0.875, 0.625, 0.2159], ["Si", 0.0, 0.25, 0.1727], ["Si", 0.25, 0.0, 0.1727], ["Si", 0.0, 0.75, 0.1727], ["Si", 0.25, 0.5, 0.1727], ["Si", 0.5, 0.25, 0.1727], ["Si", 0.75, 0.0, 0.1727], ["Si", 0.5, 0.75, 0.1727], ["Si", 0.75, 0.5, 0.1727], ["Si", 0.125, 0.125, 0.1295], ["Si", 0.375, 0.375, 0.1295], ["Si", 0.125, 0.625, 0.1295], ["Si", 0.375, 0.875, 0.1295], ["Si", 0.625, 0.125, 0.1295], ["Si", 0.875, 0.375, 0.1295], ["Si", 0.625, 0.625, 0.1295], ["Si", 0.875, 0.875, 0.1295], ["Si", 0.9959, 0.0042, 0.0899], ["Si", 0.2465, 0.2557, 0.0863], ["Si", 0.0027, 0.498, 0.0839], ["Si", 0.2481, 0.7455, 0.0865], ["Si", 0.5, 0.0049, 0.0863], ["Si", 0.7497, 0.2595, 0.0832], ["Si", 0.4983, 0.5051, 0.0816], ["Si", 0.7454, 0.7525, 0.0847], ["Si", 0.1235, 0.3679, 0.0381], ["Si", 0.3766, 0.1358, 0.0447], ["Si", 0.1165, 0.8764, 0.0498], ["Si", 0.3619, 0.627, 0.0373], ["Si", 0.6409, 0.3977, 0.0334], ["Si", 0.8839, 0.1288, 0.0448], ["Si", 0.6128, 0.8779, 0.0406], ["Si", 0.8867, 0.6374, 0.0431], ["Si", 0.0381, 0.1999, 0.9951], ["Si", 0.2433, 0.0023, 0.0117], ["Si", 0.9799, 0.7933, 0.9996], ["Si", 0.257, 0.4762, 0.9909], ["Si", 0.445, 0.2497, 0.9845], ["Si", 0.7672, 0.9928, 0.0048], ["Si", 0.4423, 0.7969, 0.9971], ["Si", 0.765, 0.5479, 0.9913], ["O", 0.2456, 0.089, 0.8059], ["Sn", 0.8909, 0.5882, 0.5811], ["O", 0.3304, 0.0845, 0.5463], ["O", 0.5971, 0.8104, 0.5277], ["O", 0.8051, 0.2565, 0.575], ["O", 0.5465, 0.3432, 0.5948], ["Sn", 0.4426, 0.1785, 0.5914], ["Sn", 0.9318, 0.1148, 0.6961], ["O", 0.0088, 0.2087, 0.5317], ["O", 0.4475, 0.1691, 0.9414], ["O", 0.1382, 0.114, 0.6068], ["O", 0.3241, 0.838, 0.5597], ["O", 0.897, 0.9117, 0.4692], ["O", 0.8516, 0.2655, 0.6675], ["Sn", 0.1533, 0.5434, 0.8874], ["O", 0.2045, 0.2287, 0.8929], ["Sn", 0.813, 0.8362, 0.5211], ["O", 0.965, 0.2474, 0.742], ["O", 0.5787, 0.3077, 0.9968], ["O", 0.8233, 0.9779, 0.712], ["O", 0.6116, 0.611, 0.4248], ["Sn", 0.0489, 0.8219, 0.8947], ["Sn", 0.1044, 0.1745, 0.778], ["O", 0.988, 0.7679, 0.7617], ["O", 0.1476, 0.0944, 0.9849], ["O", 0.7242, 0.7727, 0.8031], ["O", 0.5754, 0.882, 0.6328], ["O", 0.7488, 0.8976, 0.8968], ["O", 0.6336, 0.3614, 0.6868], ["O", 0.5609, 0.0561, 0.564], ["O", 0.4362, 0.9637, 0.4699], ["O", 0.2234, 0.7188, 0.8795], ["O", 0.1818, 0.6772, 0.714], ["O", 0.2914, 0.9577, 0.7287], ["Sn", 0.6388, 0.2738, 0.8394], ["O", 0.2221, 0.3204, 0.7702], ["Sn", 0.9491, 0.4319, 0.6684], ["O", 0.8478, 0.4754, 0.722], ["O", 0.8025, 0.4903, 0.827], ["O", 0.999, 0.5969, 0.6382], ["Sn", 0.4205, 0.9224, 0.6795], ["O", 0.1055, 0.6092, 0.4446], ["Sn", 0.6215, 0.7007, 0.6271], ["O", 0.8694, 0.892, 0.9876], ["O", 0.0408, 0.3234, 0.6231], ["O", 0.2487, 0.2536, 0.4819], ["O", 0.7553, 0.5064, 0.5379], ["O", 0.1149, 0.7871, 0.598], ["Sn", 0.4251, 0.6815, 0.7592], ["O", 0.7595, 0.7223, 0.5813], ["O", 0.366, 0.0528, 0.6335], ["O", 0.0386, 0.0039, 0.7585], ["O", 0.1276, 0.4239, 0.6896], ["O", 0.4596, 0.2409, 0.7657], ["Sn", 0.2253, 0.952, 0.6009], ["O", 0.7093, 0.0703, 0.9653], ["O", 0.7363, 0.6922, 0.6753], ["Sn", 0.1678, 0.6774, 0.6485], ["Sn", 0.6494, 0.6019, 0.8203], ["Sn", 0.6821, 0.5408, 0.7038], ["O", 0.9606, 0.7226, 0.5339], ["O", 0.1187, 0.142, 0.6913], ["Sn", 0.8529, 0.5003, 0.8907], ["O", 0.828, 0.4755, 0.9524], ["O", 0.6164, 0.1167, 0.4454], ["Sn", 0.138, 0.7822, 0.5337], ["Sn", 0.3515, 0.1311, 0.8895], ["O", 0.7268, 0.2815, 0.7843], ["Sn", 0.1501, 0.8466, 0.7508], ["Sn", 0.422, 0.4648, 0.6205], ["Sn", 0.8751, 0.3623, 0.5187], ["O", 0.4729, 0.6753, 0.8201], ["O", 0.272, 0.8405, 0.6521], ["Sn", 0.3944, 0.0599, 0.7721], ["O", 0.279, 0.7758, 0.79], ["Sn", 0.1654, 0.4923, 0.7473], ["O", 0.5028, 0.0585, 0.7152], ["Sn", 0.7014, 0.0072, 0.6086], ["Sn", 0.1976, 0.263, 0.6512], ["Sn", 0.6445, 0.7589, 0.9222], ["Sn", 0.0265, 0.2282, 0.8881], ["Sn", 0.8614, 0.8954, 0.7675], ["O", 0.3472, 0.5138, 0.758], ["O", 0.4802, 0.7762, 0.7104], ["O", 0.5, 0.5273, 0.4872], ["O", 0.2714, 0.56, 0.6192], ["O", 0.5952, 0.5812, 0.7568], ["O", 0.3091, 0.9598, 0.8822], ["O", 0.3547, 0.3678, 0.9781], ["O", 0.5238, 0.6051, 0.5815], ["O", 0.2636, 0.4774, 0.8443], ["O", 0.3879, 0.3903, 0.4366], ["O", 0.9972, 0.2487, 0.823], ["Sn", 0.1645, 0.1228, 0.5129], ["O", 0.9754, 0.2348, 0.951], ["O", 0.199, 0.528, 0.948], ["O", 0.4819, 0.9362, 0.8057], ["O", 0.1137, 0.9639, 0.5424], ["O", 0.5466, 0.4364, 0.8283], ["O", 0.9401, 0.4275, 0.4636], ["O", 0.529, 0.5644, 0.6615], ["O", 0.8048, 0.9818, 0.5569], ["O", 0.7949, 0.4789, 0.6294], ["O", 0.5355, 0.8292, 0.8758], ["O", 0.3093, 0.3099, 0.5979], ["Sn", 0.5123, 0.2401, 0.7048], ["O", 0.0158, 0.4106, 0.8877], ["O", 0.024, 0.4979, 0.7835], ["Sn", 0.3635, 0.8095, 0.8512], ["O", 0.6281, 0.0968, 0.8656], ["Sn", 0.9655, 0.1746, 0.5926], ["O", 0.7626, 0.263, 0.4836], ["O", 0.0993, 0.0618, 0.4579], ["O", 0.7489, 0.7053, 0.4804], ["O", 0.879, 0.053, 0.632], ["O", 0.0499, 0.7587, 0.9571], ["Sn", 0.4574, 0.9324, 0.5305], ["Sn", 0.7095, 0.313, 0.6269], ["Sn", 0.6124, 0.6172, 0.5242], ["O", 0.7797, 0.0118, 0.8046], ["O", 0.3372, 0.9048, 0.9874], ["O", 0.3731, 0.3183, 0.6737], ["O", 0.2354, 0.77, 0.4812], ["O", 0.612, 0.1519, 0.639], ["O", 0.9873, 0.6357, 0.8835], ["O", 0.6965, 0.6166, 0.8842], ["O", 0.7058, 0.6765, 0.9743], ["Sn", 0.77, 0.0959, 0.9078], ["O", 0.9899, 0.4619, 0.5536], ["O", 0.4823, 0.7506, 0.9508], ["Sn", 0.3715, 0.3765, 0.8092], ["Sn", 0.8871, 0.3735, 0.7832], ["Sn", 0.6521, 0.9221, 0.837], ["O", 0.7665, 0.2917, 0.8861], ["O", 0.9363, 0.0716, 0.8867], ["O", 0.4416, 0.2331, 0.8459]]}, "structure_after_r2scan": {"lattice_angstrom": [[10.88, 0.0, 0.0], [0.0, 10.88, 0.0], [0.0, 0.0, 31.499]], "sites_fractional": [["Si", 0.9904, 0.9873, 0.4364], ["Si", 0.2887, 0.2853, 0.4335], ["Si", 0.0139, 0.504, 0.4292], ["Si", 0.2091, 0.7178, 0.4342], ["Si", 0.5155, 0.0199, 0.4303], ["Si", 0.7247, 0.223, 0.438], ["Si", 0.4986, 0.5047, 0.4363], ["Si", 0.7245, 0.7085, 0.4289], ["Si", 0.1317, 0.3699, 0.3886], ["Si", 0.373, 0.1275, 0.3889], ["Si", 0.1149, 0.8681, 0.3895], ["Si", 0.3685, 0.628, 0.3909], ["Si", 0.6262, 0.3694, 0.3912], ["Si", 0.8727, 0.1228, 0.3922], ["Si", 0.6271, 0.8731, 0.3907], ["Si", 0.8768, 0.6171, 0.3867], ["Si", 0.999, 0.247, 0.3475], ["Si", 0.2462, 0.9972, 0.3477], ["Si", 0.9967, 0.747, 0.3448], ["Si", 0.2503, 0.5007, 0.3461], ["Si", 0.5006, 0.25, 0.3462], ["Si", 0.7508, 0.9993, 0.347], ["Si", 0.4971, 0.751, 0.3474], ["Si", 0.7471, 0.4934, 0.3461], ["Si", 0.125, 0.125, 0.3022], ["Si", 0.375, 0.375, 0.3022], ["Si", 0.125, 0.625, 0.3022], ["Si", 0.375, 0.875, 0.3022], ["Si", 0.625, 0.125, 0.3022], ["Si", 0.875, 0.375, 0.3022], ["Si", 0.625, 0.625, 0.3022], ["Si", 0.875, 0.875, 0.3022], ["Si", 0.0, 0.0, 0.259], ["Si", 0.25, 0.25, 0.259], ["Si", 0.0, 0.5, 0.259], ["Si", 0.25, 0.75, 0.259], ["Si", 0.5, 0.0, 0.259], ["Si", 0.75, 0.25, 0.259], ["Si", 0.5, 0.5, 0.259], ["Si", 0.75, 0.75, 0.259], ["Si", 0.125, 0.375, 0.2159], ["Si", 0.375, 0.125, 0.2159], ["Si", 0.125, 0.875, 0.2159], ["Si", 0.375, 0.625, 0.2159], ["Si", 0.625, 0.375, 0.2159], ["Si", 0.875, 0.125, 0.2159], ["Si", 0.625, 0.875, 0.2159], ["Si", 0.875, 0.625, 0.2159], ["Si", 0.0, 0.25, 0.1727], ["Si", 0.25, 0.0, 0.1727], ["Si", 0.0, 0.75, 0.1727], ["Si", 0.25, 0.5, 0.1727], ["Si", 0.5, 0.25, 0.1727], ["Si", 0.75, 0.0, 0.1727], ["Si", 0.5, 0.75, 0.1727], ["Si", 0.75, 0.5, 0.1727], ["Si", 0.125, 0.125, 0.1295], ["Si", 0.375, 0.375, 0.1295], ["Si", 0.125, 0.625, 0.1295], ["Si", 0.375, 0.875, 0.1295], ["Si", 0.625, 0.125, 0.1295], ["Si", 0.875, 0.375, 0.1295], ["Si", 0.625, 0.625, 0.1295], ["Si", 0.875, 0.875, 0.1295], ["Si", 0.9973, 0.0027, 0.0903], ["Si", 0.2461, 0.2552, 0.0861], ["Si", 0.0048, 0.4956, 0.0842], ["Si", 0.2497, 0.7437, 0.0868], ["Si", 0.5016, 0.003, 0.0867], ["Si", 0.7504, 0.2584, 0.084], ["Si", 0.5006, 0.5022, 0.0815], ["Si", 0.7472, 0.7504, 0.0851], ["Si", 0.1213, 0.3647, 0.0364], ["Si", 0.3788, 0.1348, 0.046], ["Si", 0.1197, 0.8758, 0.0505], ["Si", 0.3644, 0.6251, 0.0376], ["Si", 0.6435, 0.3926, 0.0346], ["Si", 0.8821, 0.1259, 0.0456], ["Si", 0.6133, 0.8741, 0.0412], ["Si", 0.8909, 0.636, 0.044], ["Si", 0.0335, 0.1925, 0.9957], ["Si", 0.2463, 0.0016, 0.0131], ["Si", 0.9846, 0.7912, 0.0014], ["Si", 0.2627, 0.4727, 0.9931], ["Si", 0.4505, 0.246, 0.9865], ["Si", 0.7684, 0.9873, 0.0068], ["Si", 0.4453, 0.7947, 0.9982], ["Si", 0.7704, 0.5391, 0.9943], ["O", 0.2664, 0.0968, 0.8071], ["Sn", 0.8973, 0.5882, 0.5819], ["O", 0.3347, 0.0837, 0.5479], ["O", 0.6029, 0.8079, 0.5283], ["O", 0.8159, 0.255, 0.5761], ["O", 0.5545, 0.3401, 0.5954], ["Sn", 0.4501, 0.1759, 0.5921], ["Sn", 0.9406, 0.1165, 0.6957], ["O", 0.0213, 0.2089, 0.5327], ["O", 0.4531, 0.1641, 0.9435], ["O", 0.1433, 0.105, 0.6126], ["O", 0.3329, 0.8365, 0.5606], ["O", 0.9037, 0.9118, 0.4693], ["O", 0.8573, 0.2661, 0.6698], ["Sn", 0.1657, 0.5337, 0.8886], ["O", 0.2153, 0.2172, 0.8987], ["Sn", 0.8218, 0.8369, 0.5209], ["O", 0.9729, 0.24, 0.744], ["O", 0.5866, 0.2999, 0.9976], ["O", 0.8483, 0.973, 0.7147], ["O", 0.613, 0.6114, 0.4273], ["Sn", 0.0556, 0.8102, 0.8955], ["Sn", 0.1224, 0.1699, 0.7759], ["O", 0.0006, 0.7615, 0.7622], ["O", 0.1469, 0.0913, 0.9867], ["O", 0.74, 0.7679, 0.8078], ["O", 0.5777, 0.876, 0.6349], ["O", 0.7638, 0.889, 0.9004], ["O", 0.6422, 0.3597, 0.6881], ["O", 0.5675, 0.0515, 0.5655], ["O", 0.4388, 0.966, 0.4707], ["O", 0.2343, 0.7107, 0.8805], ["O", 0.1935, 0.6711, 0.7148], ["O", 0.3034, 0.9522, 0.7313], ["Sn", 0.6529, 0.2681, 0.8414], ["O", 0.2376, 0.3186, 0.7696], ["Sn", 0.9585, 0.4306, 0.6685], ["O", 0.8602, 0.4728, 0.7232], ["O", 0.8201, 0.4874, 0.8288], ["O", 0.008, 0.5952, 0.6388], ["Sn", 0.4292, 0.9172, 0.6808], ["O", 0.11, 0.6102, 0.4461], ["Sn", 0.6277, 0.697, 0.6283], ["O", 0.8723, 0.8885, 0.9896], ["O", 0.0487, 0.3134, 0.6258], ["O", 0.2574, 0.253, 0.4824], ["O", 0.7613, 0.5051, 0.5391], ["O", 0.1238, 0.7869, 0.5985], ["Sn", 0.4423, 0.6775, 0.7618], ["O", 0.7666, 0.7213, 0.583], ["O", 0.3754, 0.0511, 0.6347], ["O", 0.059, 0.9924, 0.7681], ["O", 0.136, 0.4178, 0.6906], ["O", 0.4764, 0.2366, 0.7668], ["Sn", 0.2362, 0.9507, 0.6013], ["O", 0.7113, 0.0634, 0.9664], ["O", 0.7445, 0.6882, 0.6761], ["Sn", 0.1762, 0.6773, 0.6489], ["Sn", 0.6658, 0.5973, 0.8229], ["Sn", 0.6928, 0.5364, 0.7047], ["O", 0.968, 0.7227, 0.5352], ["O", 0.1313, 0.14, 0.6975], ["Sn", 0.8627, 0.489, 0.8938], ["O", 0.8405, 0.4698, 0.9558], ["O", 0.6187, 0.1183, 0.4469], ["Sn", 0.1452, 0.7822, 0.5342], ["Sn", 0.3643, 0.1251, 0.8905], ["O", 0.7451, 0.2755, 0.7876], ["Sn", 0.1647, 0.8385, 0.7532], ["Sn", 0.4307, 0.464, 0.6202], ["Sn", 0.8814, 0.3613, 0.5199], ["O", 0.4874, 0.6689, 0.823], ["O", 0.2776, 0.8402, 0.6536], ["Sn", 0.4124, 0.0537, 0.7738], ["O", 0.295, 0.7726, 0.7926], ["Sn", 0.1807, 0.4892, 0.7471], ["O", 0.5149, 0.0511, 0.7166], ["Sn", 0.7092, 0.0007, 0.6099], ["Sn", 0.2079, 0.257, 0.6539], ["Sn", 0.6548, 0.7532, 0.9251], ["Sn", 0.0411, 0.2189, 0.8871], ["Sn", 0.881, 0.8941, 0.7709], ["O", 0.3607, 0.5126, 0.7609], ["O", 0.4892, 0.7714, 0.7124], ["O", 0.5037, 0.5233, 0.489], ["O", 0.2803, 0.5586, 0.6209], ["O", 0.6127, 0.5807, 0.7589], ["O", 0.3183, 0.9548, 0.8822], ["O", 0.3637, 0.3665, 0.9808], ["O", 0.5316, 0.6015, 0.5819], ["O", 0.2805, 0.4598, 0.8485], ["O", 0.392, 0.3911, 0.4369], ["O", 0.0209, 0.248, 0.8229], ["Sn", 0.1725, 0.1201, 0.5115], ["O", 0.9653, 0.21, 0.9497], ["O", 0.2091, 0.525, 0.9491], ["O", 0.5001, 0.9352, 0.8091], ["O", 0.1214, 0.964, 0.5429], ["O", 0.5622, 0.4306, 0.8291], ["O", 0.9469, 0.4303, 0.4661], ["O", 0.5358, 0.5608, 0.6626], ["O", 0.8174, 0.9789, 0.5584], ["O", 0.8027, 0.4769, 0.6304], ["O", 0.5483, 0.8255, 0.8783], ["O", 0.3177, 0.3073, 0.6005], ["Sn", 0.5239, 0.2325, 0.7048], ["O", 0.0281, 0.4003, 0.8916], ["O", 0.0408, 0.4937, 0.7845], ["Sn", 0.3777, 0.8026, 0.854], ["O", 0.6511, 0.0953, 0.8696], ["Sn", 0.9755, 0.1677, 0.5923], ["O", 0.7677, 0.263, 0.4848], ["O", 0.1032, 0.0626, 0.4573], ["O", 0.7566, 0.7044, 0.4811], ["O", 0.8894, 0.0527, 0.6337], ["O", 0.0531, 0.7586, 0.9579], ["Sn", 0.4646, 0.9307, 0.5306], ["Sn", 0.7179, 0.3104, 0.6275], ["Sn", 0.6191, 0.6158, 0.5244], ["O", 0.7894, 0.0082, 0.8054], ["O", 0.3401, 0.903, 0.9889], ["O", 0.3806, 0.3124, 0.6769], ["O", 0.2426, 0.7713, 0.4817], ["O", 0.6204, 0.1499, 0.6409], ["O", 0.999, 0.6248, 0.8854], ["O", 0.7068, 0.6083, 0.8871], ["O", 0.707, 0.6652, 0.9766], ["Sn", 0.7917, 0.1013, 0.9131], ["O", 0.9952, 0.458, 0.5565], ["O", 0.4891, 0.7511, 0.9517], ["Sn", 0.3872, 0.3698, 0.8094], ["Sn", 0.9028, 0.3706, 0.7846], ["Sn", 0.6706, 0.9187, 0.8415], ["O", 0.777, 0.2973, 0.8889], ["O", 0.9426, 0.0677, 0.8821], ["O", 0.4574, 0.2285, 0.8483]]}, "definitions": "The barrier for holes is the channel's valence edge less the insulator's, and that for electrons is the insulator's conduction edge less the channel's. By our own rule, the glass's valence edge passes over one filled level for every 20 anions, which in oxides usually puts it 0.2 to 0.7 eV under the highest, and with nitrogen can put it further. Its conduction edge passes over up to as many empty levels that are spread over fewer than ten atoms.", "notes_on_the_results": {"why_null": "Most of this design's stacks have no gap, so charge can cross their interfaces and pin the line-up. The mean barriers are left null, as are those of each stack with no gap."}, "run_times": ["r²SCAN and HSE06 on the channel's crystal in our DFT code (8 atoms): 26 s on 16 vCPUs (Intel Xeon).", "melt, quench and vibrations of the glass with PET-MAD, 6 runs (111 atoms): 838 to 2,584 s each on 4 vCPUs (AMD EPYC, Intel Xeon).", "r²SCAN relaxation of the glass in our DFT code, 6 runs (111 atoms): 96 to 337 s each on 16 vCPUs (AMD EPYC).", "levels of the glass in our DFT code, once with HSE06 and twice with dielectric-dependent PBE0, 6 runs (111 atoms): 281 to 1,157 s each on 16 vCPUs (AMD EPYC, Intel Xeon).", "melt and quench of the insulator on the channel with PET-MAD, 10 runs (224 atoms): 994 to 1,898 s each on 16 vCPUs (AMD EPYC, Intel Xeon).", "r²SCAN relaxation of the stack in our DFT code, 10 runs (224 atoms): 106 to 267 s each on 16 vCPUs (AMD EPYC, Intel Xeon)."]}